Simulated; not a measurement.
{"formula": "SrSnS2F", "space_group": "P4/nmm", "property": "Bader charges", "method": {"name": "r²SCAN, with Bader's analysis of the density", "program": "our DFT code", "known_error": "In our tests on over 100 crystals, our DFT code's and VASP's mean charges of an element differed by 0.01 e in the median, and by about 0.3 e at most, in perchlorates, where our DFT code's match a calculation with all the electrons."}, "notes": ["Sites are numbered by element in the order of the structure's list, and are given only where an element's atoms differ by 0.05 e or more.", "A Bader charge is not an oxidation state: in a salt it's usually smaller, and in an alloy it also counts how the atoms share the space.", "Our own script averages the atoms' charges, and gives any maximum of the density on a bond between two like atoms of a non-metal or metalloid to those atoms.", "Electrons between the atoms, as in an electride, count as an atom's unless the density has a maximum there.", "The values leave out spin–orbit coupling."], "structure": {"origin_choice": 2, "cell": {"a": 3.918, "c": 13.925}, "sites": [["Sr", "2c", 0.25, 0.25, 0.1066], ["Sn", "2c", 0.25, 0.25, 0.6264], ["S", "2c", 0.25, 0.25, 0.3997], ["S", "2c", 0.25, 0.25, 0.7994], ["F", "2a", 0.75, 0.25, 0]], "relaxed_in": "r²SCAN", "starting_structure": "a calculated one from the Alexandria database"}, "values": {"mean_charges_e": {"Sr": 1.63, "Sn": 1.32, "S": -1.05, "F": -0.85}, "charges_of_unlike_sites_e": {"S1": -0.93, "S2": -1.16}, "mean_basin_volumes_Å3": {"Sr": 16.7, "Sn": 19.4, "S": 28.8, "F": 13.3}}, "ground_state": {"method": "r²SCAN", "program": "our DFT code", "energy_above_hull_meV_per_atom": 81, "magnetic_order": "none"}, "run_times": {"this_property": ["Our DFT code, r²SCAN single point with Bader charges (10 atoms, 400 k-points): 19 s on 4 vCPUs (AMD EPYC)."]}}